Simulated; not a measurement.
{"series": "Guests put into the same voids of amorphous W₆₄B₂₀N₁₆, in which only the guest changes", "guest": "Li", "host": "amorphous W₆₄B₂₀N₁₆", "what": "One extra Li atom, put in turn into each cell's roomiest void and the roomiest that lies 4.5 Å or more from that, and the lowest way that was found out of the place in which it comes to rest. That can be the site of a host atom, which it has pushed away. These are single hops, often uphill or with neighbours moving too, and not a path across the film.", "method": "Plane-wave PAW DFT in our DFT code, in neutral cells at the host's own lattice, with a Gaussian smearing of 0.1 eV and no vibrational terms. r²SCAN relaxed the atoms to about 0.025 eV/Å, and ran climbing-image elastic bands to 0.06, at the one k-point (¼, ¼, ¼) and without the program's default test that a top has only one unstable direction. Its energies are single points with a search for lower electronic states, on a shifted 2×2×2 mesh, with a smooth cutoff centred on 510 eV, and are extrapolated to no smearing. PBEsol and RPBE have the same structures, scaled to the host's volume in that functional, with no relaxation or search of their own, so a very low barrier can come out negative. They start from r²SCAN's state, or for a foreign guest from V to Ni afresh, with a moment on it.", "search": "The learned potential PET-MAD-S 1.6 let the guest fall, up to six times, to any lower state that it found within 2 Å or behind a barrier under 0.3 eV. It then pulled it in up to 16 directions until it rested in a well 2 Å or more away, and relaxed up to six of those paths. r²SCAN ran up to four of the lowest. From r²SCAN's start, another learned potential then made bands to up to 32 points around the guest, and r²SCAN ran up to three of the lowest. Where r²SCAN met a lower start, both searches proposed again from there, for up to six rounds in all. r²SCAN's lowest band from the last start that moves the guest 1.8 Å or more is given, with any that ends in a well preferred. In 3 of the voids a like guest's result pointed to a much lower path or site, so its path, or its whole structure with this guest in its place, was tried too, with more rounds from any lower start. ", "definitions": "The solution energy is the cell's with the guest, less the host's and that of an atom of the guest's element. Where the host relaxed to a lower state once the guest was taken out, that state is the reference (host_settled_by_eV). The barrier is the path's top over its start, and the top over the element is the sum of those two. Any settling of the glass along the path counts in its top and end. An element's reference is its crystal, relaxed in each functional: body-centred cubic Li. A rate is (kT/h) exp(−barrier/kT), with that prefactor assumed, for a guest that is already at the start. It ignores the hop back, and so is no rate of diffusion. Neighbours lie within 0.45 Å of the sum of the two covalent radii. Charges and volumes are Bader's, and are null where the program warned of unstable basins at or beside the guest, and for Be, whose charges proved erratic. Moments are Hirshfeld's, and in a host that is otherwise no magnet a small one on the cell alone may be an artefact. atoms_near lists those within 3.6 Å of the guest, by their x, y and z from it in Å. band is at the one k-point, and gives each image's distance of the guest from its start in Å, and its energy in eV. Of the other bands, an unfinished one was usually stopped as too high, so its top is no saddle, and one to no well ends under 0.05 eV below its top. band's_warnings are the program's own codes. estimated_change_at_a_relaxed_volume_eV comes from the pressures and the bulk modulus, and isn't included in any value.", "lab_check": "This missed its check. It rests on three loose measurements of Cu's activation energy, with a mark of 25% on average. The last probably includes the energy of solution, and our mean top over the element is 58% under it. We found no value that we could use for amorphous Ta–N, Ta–Si–N, Ti–Si–N, W–N or a carbide. In 32 scored cases in metallic glasses the same barrier was on average 53% off, and too low in all. So these single hops' barriers and rates shouldn't be taken for those of long-range diffusion. No solution energy was checked.", "known_errors": "Sites differ, so in nitrides and carbides a case's mean solution energy has a standard error of about 0.24 eV (34% of its typical size), and its mean barrier one of 0.23 eV (18%). In other hosts those are 0.16 eV (26%) and 0.18 eV (16%). A missed path leaves a barrier too high, and a missed site leaves a solution energy too high and usually its barrier too low. A settling of the glass that no run exposed counts as binding, and leaves a solution energy too low. The later rounds of the search lowered the first round's top by over 0.1 eV in 161 of 791 voids. In 5% of hops the motion across the top is chiefly the host's, so the barrier of the guest's own step may differ. In 15 cases, a search twice as hard from another seed moved 90 solution energies by a mean of 0.24 eV (31% of their mean size): 22 down and 14 up by over 0.1 eV, and at worst by 2.0. It moved 88 barriers by a mean of 0.29 eV (22% of their mean size): 22 down and 24 up by over 0.1 eV, and at worst by 2.5. It moved those 15 cases' mean barriers by a mean of 0.16 eV (12% of their mean size). Going from the one k-point to the mesh moved 1309 barriers of voids and vacancies by a mean of 0.05 eV (5% of their mean size), and a 3×3×3 mesh then moved 16 voids' barriers by a mean of 0.02 eV (1% of their mean size). VASP's r²SCAN, on the same structures, differed from 23 barriers by a mean of 0.005 eV (0.5% of their mean size). The test of a top's order left 13 voids' barriers unchanged, 12 of them in metallic glasses. Three more, in trial cells of nitrides, gave no comparison, as the repeat found a lower start. No larger cell was tried.", "the_host": {"cells": "3 periodic cells with no surface, chosen from four or five for a low energy and no strong Bragg peak, though so small a cell can be partly ordered or demixed. Learned potentials quenched them from the melt (NEP89, under 1 GPa, at about 10 and 200 K/ps; PET-MAD-S 1.6 at about 400 K/ps), with springs to keep hot anions from pairing. The learned PET-MAD-S 1.6 annealed each briefly and kept whichever of 630 or more local disturbances, swaps of unlike atoms among them, lowered it, and r²SCAN relaxed it to about zero stress. Such a glass can still settle further, and a deposited film can be more porous, less pure or crystalline.", "atoms_in_a_cell": {"B": 22, "N": 18, "W": 70}, "in_r²SCAN_without_spin": {"density_g_cm3": 16.06, "one_cell's_rough_bulk_modulus_GPa": 290, "states_at_the_Fermi_level_per_eV_and_atom": 0.43, "mean_Bader_charges_e": {"B": -0.95, "N": -1.54, "W": 0.7}}}, "over_the_voids": {"solution_energy_eV": {"count": 6, "mean": {"r²SCAN": -0.37, "PBEsol": -0.41, "RPBE": -0.23}, "r²SCAN's_range": [-0.9, 0.68], "r²SCAN's_standard_error": 0.23, "methods'_agreement_beyond_0.05_eV": {"on_each_member's_sign": {"agree": 6, "disagree": 0}, "on_each_pair's_order": {"agree": 14, "disagree": 0, "too_close_to_tell": 1}}}, "barrier_eV": {"count": 6, "mean": {"PBEsol": 2.06, "RPBE": 1.86}, "r²SCAN's_range": [0.79], "r²SCAN's_standard_error": 0.33, "methods'_agreement_beyond_0.05_eV": {"on_each_member's_sign": {"agree": 6, "disagree": 0}, "on_each_pair's_order": {"agree": 14, "disagree": 0, "too_close_to_tell": 1}}}, "top_over_the_element_eV": {"count": 6, "mean": {"PBEsol": 1.64, "RPBE": 1.63}, "r²SCAN's_range": [0.54, 2.31], "r²SCAN's_standard_error": 0.27, "methods'_agreement_beyond_0.05_eV": {"on_each_member's_sign": {"agree": 6, "disagree": 0}, "on_each_pair's_order": {"agree": 13, "disagree": 0, "too_close_to_tell": 2}}}}, "voids": [{"cell": 1, "doubts": ["Some of these results are doubtful; see the notes after them."], "solution_energy_eV": {"r²SCAN": -0.8, "PBEsol": -0.87, "RPBE": -0.64}, "barrier_eV": {"PBEsol": 3.12, "RPBE": 2.83}, "top_over_the_element_eV": {"PBEsol": 2.24, "RPBE": 2.19}, "end_over_start_eV": {"RPBE": 0.28}, "log10_of_the_hop's_rate_per_s": {"100 °C": {"r²SCAN": -28.9, "PBEsol": -29.2, "RPBE": -25.4, "spread": 3.8}, "400 °C": {"r²SCAN": -10.0, "PBEsol": -10.2, "RPBE": -8.1, "spread": 2.1}}, "host_settled_by_eV": {"r²SCAN": 0.64}, "in_r²SCAN": {"start's_distance_from_the_void_Å": 0.5, "at_the_start": {"neighbours": {"N": {"count": 3, "shortest_Å": 1.98, "mean_Å": 2.04}, "W": {"count": 9, "shortest_Å": 2.57, "mean_Å": 2.76}}, "charge_e": 0.84, "volume_Å³": 2.6, "moment_μB": 0.0}, "host_atoms_displaced_over_1_Å_at_the_start": {"B": 1, "N": 2}, "rise_in_the_cell's_pressure_on_insertion_GPa": 0.78, "estimated_change_at_a_relaxed_volume_eV": {"solution_energy": -0.03, "barrier": -0.12}, "at_the_top": {"neighbours": {"N": {"count": 2, "shortest_Å": 1.82, "mean_Å": 2.12}, "W": {"count": 5, "shortest_Å": 2.25, "mean_Å": 2.46}}, "charge_e": 0.82, "volume_Å³": 2.6, "moment_μB": 0.0, "atoms_near": "N 1.23 0.87 -1.03; W 0.58 -0.98 1.94; W -0.53 1.26 -1.93; N 1.29 -2.00 0.41; W -2.30 -0.65 -0.59; W 2.48 -0.38 -0.06; N -1.12 -2.16 -0.90; W -1.92 1.84 0.60; B 1.76 0.81 1.95; N -0.32 2.58 1.42; N -1.67 -0.31 -2.57; W -0.27 1.38 3.10; W -1.29 -3.03 0.87; N -0.70 -0.62 3.39; W -2.68 -0.16 2.30; W 2.05 2.79 -0.82"}, "moving_most_across_the_top": "the guest", "at_the_end": {"neighbours": {"B": {"count": 1, "shortest_Å": 2.26, "mean_Å": 2.26}, "N": {"count": 2, "shortest_Å": 1.84, "mean_Å": 1.86}, "W": {"count": 8, "shortest_Å": 2.48, "mean_Å": 2.64}}, "charge_e": 0.82, "volume_Å³": 2.4, "moment_μB": 0.0}, "jump_Å": 3.41, "neighbours_left_behind": 8, "other_atoms_that_moved_over_1_Å": [], "band": [[0.0, 0.0], [0.2, 0.46], [0.8, 1.86], [1.9, 3.05], [2.7, 2.26], [3.1, 1.29], [3.4, 0.51], [3.4, 0.33]], "other_bands'_tops_eV": ["3.15", "3.15", "3.02 (unfinished)", "3.32 (unfinished)", "3.35 (unfinished)", "3.52 (unfinished)"], "moved_with_spin": false, "rise_in_the_cell's_pressure_from_start_to_top_GPa": 1.67}, "notes_on_the_results": {"doubts": ["The host settled by 0.6 eV around this guest, so its cell is no longer quite the one that other guests met."]}}, {"cell": 1, "solution_energy_eV": {"r²SCAN": -0.25, "PBEsol": -0.28, "RPBE": -0.1}, "barrier_eV": {"r²SCAN": 0.79, "PBEsol": 0.82, "RPBE": 0.79}, "top_over_the_element_eV": {"r²SCAN": 0.54, "PBEsol": 0.55, "RPBE": 0.69}, "end_over_start_eV": {"r²SCAN": -0.2, "PBEsol": -0.25, "RPBE": -0.22}, "log10_of_the_hop's_rate_per_s": {"100 °C": {"r²SCAN": 2.2, "PBEsol": 1.8, "RPBE": 2.3, "spread": 0.5}, "400 °C": {"r²SCAN": 7.2, "PBEsol": 7.0, "RPBE": 7.2, "spread": 0.2}}, "host_settled_by_eV": {"r²SCAN": 0.1}, "in_r²SCAN": {"start's_distance_from_the_void_Å": 0.3, "at_the_start": {"neighbours": {"B": {"count": 1, "shortest_Å": 1.99, "mean_Å": 1.99}, "N": {"count": 3, "shortest_Å": 1.81, "mean_Å": 1.9}, "W": {"count": 8, "shortest_Å": 2.42, "mean_Å": 2.72}}, "charge_e": 0.83, "volume_Å³": 2.3, "moment_μB": 0.0}, "host_atoms_displaced_over_1_Å_at_the_start": {}, "rise_in_the_cell's_pressure_on_insertion_GPa": 1.02, "estimated_change_at_a_relaxed_volume_eV": {"solution_energy": -0.01, "barrier": -0.01}, "at_the_top": {"neighbours": {"N": {"count": 3, "shortest_Å": 1.74, "mean_Å": 1.89}, "W": {"count": 7, "shortest_Å": 2.29, "mean_Å": 2.78}}, "charge_e": 0.82, "volume_Å³": 2.4, "moment_μB": 0.0}, "moving_most_across_the_top": "the guest", "at_the_end": {"neighbours": {"B": {"count": 1, "shortest_Å": 2.28, "mean_Å": 2.28}, "N": {"count": 2, "shortest_Å": 1.87, "mean_Å": 1.88}, "W": {"count": 8, "shortest_Å": 2.43, "mean_Å": 2.64}}, "charge_e": 0.82, "volume_Å³": 2.4, "moment_μB": 0.0}, "jump_Å": 2.49, "neighbours_left_behind": 7, "other_atoms_that_moved_over_1_Å": [], "band": [[0.0, 0.0], [0.4, 0.19], [0.8, 0.61], [1.2, 0.79], [1.7, 0.57], [2.1, 0.04], [2.5, -0.24]], "other_bands'_tops_eV": ["0.79", "0.79", "1.47 (unfinished)", "2.89 (unfinished)", "3.40 (unfinished)"], "moved_with_spin": false, "rise_in_the_cell's_pressure_from_start_to_top_GPa": 0.23}}, {"cell": 2, "solution_energy_eV": {"r²SCAN": -0.42, "PBEsol": -0.48, "RPBE": -0.28}, "barrier_eV": {"r²SCAN": 1.94, "PBEsol": 2.08, "RPBE": 1.79}, "top_over_the_element_eV": {"r²SCAN": 1.52, "PBEsol": 1.6, "RPBE": 1.51}, "end_over_start_eV": {"r²SCAN": 1.15, "PBEsol": 1.22, "RPBE": 0.96}, "log10_of_the_hop's_rate_per_s": {"100 °C": {"r²SCAN": -13.3, "PBEsol": -15.2, "RPBE": -11.3, "spread": 3.9}, "400 °C": {"r²SCAN": -1.4, "PBEsol": -2.4, "RPBE": -0.3, "spread": 2.1}}, "host_settled_by_eV": {"r²SCAN": 0.15}, "in_r²SCAN": {"start's_distance_from_the_void_Å": 0.4, "at_the_start": {"neighbours": {"B": {"count": 1, "shortest_Å": 2.0, "mean_Å": 2.0}, "N": {"count": 3, "shortest_Å": 1.86, "mean_Å": 1.98}, "W": {"count": 7, "shortest_Å": 2.45, "mean_Å": 2.69}}, "charge_e": 0.83, "volume_Å³": 2.4, "moment_μB": 0.0}, "host_atoms_displaced_over_1_Å_at_the_start": {}, "rise_in_the_cell's_pressure_on_insertion_GPa": 0.96, "estimated_change_at_a_relaxed_volume_eV": {"solution_energy": -0.01, "barrier": -0.05}, "at_the_top": {"neighbours": {"B": {"count": 1, "shortest_Å": 2.17, "mean_Å": 2.17}, "N": {"count": 3, "shortest_Å": 1.87, "mean_Å": 2.14}, "W": {"count": 7, "shortest_Å": 2.26, "mean_Å": 2.8}}, "charge_e": 0.83, "volume_Å³": 2.5, "moment_μB": 0.0}, "moving_most_across_the_top": "the guest", "at_the_end": {"neighbours": {"B": {"count": 1, "shortest_Å": 2.0, "mean_Å": 2.0}, "N": {"count": 2, "mean_Å": 1.9}, "W": {"count": 9, "shortest_Å": 2.44, "mean_Å": 2.83}}, "charge_e": 0.82, "volume_Å³": 2.5, "moment_μB": 0.0}, "jump_Å": 3.4, "neighbours_left_behind": 8, "other_atoms_that_moved_over_1_Å": ["W 1.4", "W 1.4"], "band": [[0.0, 0.0], [0.1, 0.32], [0.1, 0.63], [0.2, 1.14], [0.4, 1.5], [0.8, 1.78], [1.3, 1.68], [1.7, 1.68], [2.1, 1.87], [2.9, 1.36], [3.4, 1.07]], "other_bands'_tops_eV": ["1.87", "1.87", "2.35 (unfinished)", "2.37 (unfinished)", "2.37 (unfinished)", "2.40 (unfinished)"], "proposed_paths_that_gave_no_band": 2, "moved_with_spin": false, "rise_in_the_cell's_pressure_from_start_to_top_GPa": 1.23}}, {"cell": 2, "solution_energy_eV": {"r²SCAN": 0.68, "PBEsol": 0.63, "RPBE": 0.72}, "barrier_eV": {"r²SCAN": 1.63, "PBEsol": 1.51, "RPBE": 1.5}, "top_over_the_element_eV": {"r²SCAN": 2.31, "PBEsol": 2.14, "RPBE": 2.22}, "end_over_start_eV": {"r²SCAN": 1.36, "PBEsol": 1.3, "RPBE": 1.27}, "log10_of_the_hop's_rate_per_s": {"100 °C": {"r²SCAN": -9.1, "PBEsol": -7.5, "RPBE": -7.4, "spread": 1.7}, "400 °C": {"r²SCAN": 0.9, "PBEsol": 1.8, "RPBE": 1.9, "spread": 1.0}}, "host_settled_by_eV": {"r²SCAN": 0.15}, "in_r²SCAN": {"start's_distance_from_the_void_Å": 1.1, "at_the_start": {"neighbours": {"B": {"count": 2, "mean_Å": 2.05}, "N": {"count": 1, "shortest_Å": 1.84, "mean_Å": 1.84}, "W": {"count": 8, "shortest_Å": 2.25, "mean_Å": 2.67}}, "charge_e": 0.79, "volume_Å³": 2.3, "moment_μB": 0.0, "atoms_near": "N -1.62 0.85 0.20; B 0.27 -1.83 -0.09; B 1.91 1.17 0.13; W -0.18 2.20 -0.41; W -2.18 -1.18 -0.19; W 0.52 1.20 2.18; W 2.16 -1.01 0.99; W 1.94 -0.44 -1.64; W -0.18 -1.56 2.22; W -0.31 -1.75 -2.30; B -2.17 -0.40 -2.41; W -2.38 -0.03 2.26; W -0.47 0.83 -3.30; W -2.75 1.47 -1.49"}, "host_atoms_displaced_over_1_Å_at_the_start": {}, "rise_in_the_cell's_pressure_on_insertion_GPa": 1.46, "estimated_change_at_a_relaxed_volume_eV": {"solution_energy": -0.02, "barrier": -0.02}, "at_the_top": {"neighbours": {"B": {"count": 1, "shortest_Å": 1.92, "mean_Å": 1.92}, "N": {"count": 1, "shortest_Å": 1.81, "mean_Å": 1.81}, "W": {"count": 8, "shortest_Å": 2.42, "mean_Å": 2.7}}, "charge_e": 0.8, "volume_Å³": 2.4, "moment_μB": 0.0}, "moving_most_across_the_top": "the guest", "at_the_end": {"neighbours": {"B": {"count": 1, "shortest_Å": 2.11, "mean_Å": 2.11}, "W": {"count": 9, "shortest_Å": 2.38, "mean_Å": 2.7}}, "charge_e": 0.8, "volume_Å³": 2.6, "moment_μB": 0.0}, "jump_Å": 2.36, "neighbours_left_behind": 5, "other_atoms_that_moved_over_1_Å": ["B 1.8", "W 1.6"], "band": [[0.0, 0.0], [0.0, 0.11], [0.3, 0.4], [0.7, 1.35], [0.9], [1.6, 1.77], [2.4, 1.57]], "other_bands'_tops_eV": ["1.85", "1.85", "1.85", "2.22 (unfinished)", "2.76 (unfinished)", "2.90 (unfinished)"], "moved_with_spin": false, "rise_in_the_cell's_pressure_from_start_to_top_GPa": 0.46}}, {"cell": 3, "solution_energy_eV": {"r²SCAN": -0.9, "PBEsol": -0.92, "RPBE": -0.69}, "barrier_eV": {"r²SCAN": 2.7, "PBEsol": 2.62, "RPBE": 2.44}, "top_over_the_element_eV": {"r²SCAN": 1.8, "PBEsol": 1.7, "RPBE": 1.75}, "end_over_start_eV": {"r²SCAN": 1.62, "PBEsol": 1.55, "RPBE": 1.44}, "log10_of_the_hop's_rate_per_s": {"100 °C": {"r²SCAN": -23.6, "PBEsol": -22.5, "RPBE": -20.1, "spread": 3.5}, "400 °C": {"r²SCAN": -7.1, "PBEsol": -6.5, "RPBE": -5.1, "spread": 2.0}}, "in_r²SCAN": {"start's_distance_from_the_void_Å": 0.2, "at_the_start": {"neighbours": {"B": {"count": 1, "shortest_Å": 2.22, "mean_Å": 2.22}, "N": {"count": 4, "shortest_Å": 1.97, "mean_Å": 2.05}, "W": {"count": 10, "shortest_Å": 2.58, "mean_Å": 2.92}}, "charge_e": 0.86, "volume_Å³": 2.6, "moment_μB": 0.0}, "host_atoms_displaced_over_1_Å_at_the_start": {"B": 1}, "rise_in_the_cell's_pressure_on_insertion_GPa": 0.67, "estimated_change_at_a_relaxed_volume_eV": {"solution_energy": -0.01, "barrier": -0.04}, "at_the_top": {"neighbours": {"B": {"count": 1, "shortest_Å": 2.08, "mean_Å": 2.08}, "W": {"count": 8, "shortest_Å": 2.38, "mean_Å": 2.72}}, "charge_e": 0.81, "volume_Å³": 2.7, "moment_μB": 0.0}, "moving_most_across_the_top": "the guest", "at_the_end": {"neighbours": {"B": {"count": 1, "shortest_Å": 2.24, "mean_Å": 2.24}, "N": {"count": 1, "shortest_Å": 1.8, "mean_Å": 1.8}, "W": {"count": 9, "shortest_Å": 2.3, "mean_Å": 2.62}}, "charge_e": 0.79, "volume_Å³": 2.3, "moment_μB": 0.0}, "jump_Å": 4.64, "neighbours_left_behind": 13, "other_atoms_that_moved_over_1_Å": ["B 1.8"], "band": [[0.0, 0.0], [0.2, 0.53], [1.1, 1.95], [2.1, 2.45], [3.1, 2.51], [3.8, 2.7], [4.3, 2.05], [4.5, 1.74], [4.6, 1.83], [4.6, 1.74], [4.6, 1.67]], "other_bands'_tops_eV": ["2.70", "2.75", "3.08 (unfinished)", "3.33 (unfinished)", "4.24 (unfinished)", "4.34 (unfinished)"], "proposed_paths_that_gave_no_band": 2, "moved_with_spin": false, "rise_in_the_cell's_pressure_from_start_to_top_GPa": 1.2}}, {"cell": 3, "solution_energy_eV": {"r²SCAN": -0.52, "PBEsol": -0.56, "RPBE": -0.36}, "end_over_start_eV": {"PBEsol": 1.35, "RPBE": 1.28}, "log10_of_the_hop's_rate_per_s": {"100 °C": {"r²SCAN": -14.0, "PBEsol": -16.8, "RPBE": -11.4, "spread": 5.4}, "400 °C": {"r²SCAN": -1.8, "PBEsol": -3.3, "RPBE": -0.3, "spread": 3.0}}, "in_r²SCAN": {"start's_distance_from_the_void_Å": 0.3, "at_the_start": {"neighbours": {"B": {"count": 2, "shortest_Å": 2.26, "mean_Å": 2.27}, "N": {"count": 3, "shortest_Å": 1.82, "mean_Å": 1.89}, "W": {"count": 8, "shortest_Å": 2.52, "mean_Å": 2.71}}, "charge_e": 0.84, "volume_Å³": 2.3, "moment_μB": 0.0}, "host_atoms_displaced_over_1_Å_at_the_start": {}, "rise_in_the_cell's_pressure_on_insertion_GPa": 0.87, "estimated_change_at_a_relaxed_volume_eV": {"solution_energy": -0.01, "barrier": -0.06}, "at_the_top": {"neighbours": {"B": {"count": 1, "shortest_Å": 2.2, "mean_Å": 2.2}, "N": {"count": 4, "shortest_Å": 1.8, "mean_Å": 2.09}, "W": {"count": 7, "shortest_Å": 2.4, "mean_Å": 2.77}}, "charge_e": 0.85, "volume_Å³": 2.5, "moment_μB": 0.0}, "moving_most_across_the_top": "N, 1.9 Å from the guest", "at_the_end": {"neighbours": {"B": {"count": 1, "shortest_Å": 2.14, "mean_Å": 2.14}, "N": {"count": 2, "shortest_Å": 1.76, "mean_Å": 1.99}, "W": {"count": 7, "shortest_Å": 2.42, "mean_Å": 2.69}}, "charge_e": 0.83, "volume_Å³": 2.6, "moment_μB": 0.0}, "jump_Å": 2.09, "neighbours_left_behind": 8, "other_atoms_that_moved_over_1_Å": ["N 2.3"], "band": [[0.0, 0.0], [0.7, 0.46], [1.3, 0.82], [1.7, 0.9], [1.9, 1.19], [2.0, 1.72], [2.0, 2.1], [2.2, 1.91], [2.2, 1.81], [2.1, 1.6]], "other_bands'_tops_eV": ["2.90", "3.02", "2.61 (unfinished)", "3.62 (unfinished)", "4.10 (unfinished)"], "proposed_paths_that_gave_no_band": 1, "moved_with_spin": false, "rise_in_the_cell's_pressure_from_start_to_top_GPa": 1.41}}], "run_times": ["a search for paths on the learned potential PET-MAD-S 1.6 (111 atoms): 1,735 s on 16 vCPUs (Intel Xeon).", "r²SCAN relaxations and elastic bands in our DFT code, for a guest in a void, 29 runs (111 atoms): 13 to 131 s each on one H100.", "searches for saddles and their ends with a learned potential, and not DFT, 12 runs (111 atoms): 28 to 135 s each on one shared H100.", "a search for paths on the learned potential PET-MAD-S 1.6, 5 runs (111 atoms): 1,322 to 3,079 s each on 4 vCPUs (AMD EPYC).", "searches for lower electronic states, and single points in r²SCAN, PBEsol and RPBE, in our DFT code, 11 runs (110 to 111 atoms): 29 to 102 s each on one H100.", "r²SCAN relaxation of an element's crystal in our DFT code (1 atoms): 8 s on 8 vCPUs (AMD EPYC).", "PBEsol relaxation of an element's crystal in our DFT code (1 atoms): 7 s on 8 vCPUs (AMD EPYC).", "RPBE relaxation of an element's crystal in our DFT code (1 atoms): 6 s on 8 vCPUs (AMD EPYC).", "searches for lower electronic states, and single points in r²SCAN, PBEsol and RPBE, in our DFT code, 3 runs (110 atoms): 34 to 39 s each on one H200."]}